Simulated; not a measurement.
{"formula": "PdAg5Au2", "space_group": "Cm", "property": "orbital make-up of the electronic states", "method": {"name": "r²SCAN, with Löwdin's projections of the states", "program": "our DFT code", "known_error": "In our tests on 61 crystals, our DFT code and VASP agreed within 0.05 eV on a centre and 1 point on a share nine times in ten, but another choice of orbitals often changes a share by 10 to 60% of itself, and typically moves a centre by 0.1 eV, or by 0.3 for an early metal's d and 0.7 for a metal's p."}, "notes": ["Our DFT code projects the states on free atoms' orbitals, made orthogonal by Löwdin's method, and our own script averages over energy, so counts and shares are approximate.", "A shell's centre is the mean energy of the middle 80% of its filled states, over all its element's atoms, and its marks are the means around their 10% and 90% points. Its count includes its share of the bonds, so a formally empty shell has one too.", "Energies are from the Fermi level, and states are counted down to −12 eV. A shell may have gaps between its marks, so its centre is a mean and needn't be a level. Weight in a distant band can pull a mark far out, and the centre too.", "Densities of states are of both spins, and are converged to about 5%, except beside narrow peaks and in dips. Those at the Fermi level are averaged over about 0.1 eV, so beside a steep edge they take in its tail.", "These states are calculated without spin–orbit coupling, which would split Au 5d.", "The remaining notes are on the crystal's structure and ground state.", "The crystal lies 11 meV per atom above another structure of this formula, one from Alexandria in space group Pbam."], "caution": "Some of these results are doubtful; see the notes after them.", "values": {"filled_shells": {"Pd 4d": {"electrons_per_atom": 9.5, "centre_eV": -2.11, "lower_mark_eV": -4.7, "upper_mark_eV": -1.2}, "Ag 4d": {"electrons_per_atom": 9.9, "centre_eV": -4.6, "lower_mark_eV": -6.0, "upper_mark_eV": -2.9}, "Au 5d": {"electrons_per_atom": 9.8, "centre_eV": -4.27, "lower_mark_eV": -6.0, "upper_mark_eV": -2.5}}, "states_at_the_fermi_level_per_eV_per_atom": 0.25, "mean_states_per_eV_per_atom_in_ranges_from_the_fermi_level": {"−1.5 to 0 eV": 0.39, "−0.3 to 0 eV": 0.26, "0 to 0.3 eV": 0.24, "0 to 1.5 eV": 0.27}, "shares_at_the_fermi_level_percent": {"Pd 4d": 12, "Ag 4d": 10, "Au 5d": 6, "the rest": 72}, "states_at_the_fermi_level_per_eV_per_atom_of_its_element": {"Pd 4d": 0.23, "Ag 4d": 0.04, "Au 5d": 0.059}}, "structure": {"cell": {"a": 9.528, "b": 5.748, "c": 4.973, "beta": 90.04}, "sites": [["Pd", "2a", 0, 0, 0], ["Ag", "2a", 0.2499, 0, 0.6695], ["Ag", "4b", 0.0015, 0.2475, 0.4991], ["Ag", "4b", 0.2509, 0.2488, 0.1663], ["Au", "2a", 0.5012, 0, 0.9993], ["Au", "2a", 0.7531, 0, 0.6679]], "relaxed_in": "r²SCAN", "starting_structure": "a calculated one from the Alexandria database"}, "ground_state": {"method": "r²SCAN", "program": "our DFT code", "energy_above_hull_meV_per_atom": 11, "magnetic_order": "none"}, "notes_on_the_results": {"notes": ["Within 1.5 eV of the Fermi level the density of states, per eV and atom and averaged over about 0.1 eV, is highest (1.29) at the lower end of that range. Within 1.5 eV of the Fermi level it is lowest (0.24) at +0.05 eV.", "The rest of the states lies in shells that aren't named, such as most elements' outer s, or in no orbital, as between the atoms. At the Fermi level it is so large that the named shells are a poor description. Most metals' empty p shells aren't projected on, so their neighbours' counts and shares take in part of that weight."]}, "run_times": {"this_property": ["Our DFT code, r²SCAN single point with density of states (8 atoms, 7×7×7 k-mesh, 2,548-point k-mesh for the density of states): 51 s on 16 vCPUs (AMD EPYC)."]}}